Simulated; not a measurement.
{"formula": "Cd2GeP4", "space_group": "Pnma", "property": "relaxed structure and formation energy", "method": {"name": "r²SCAN", "program": "dft", "known_error": "On compounds other than oxides and halides in our tests, it missed measured formation enthalpies by 0.06 eV per atom and volumes by 1.6% on average. Its competing phases and elements may have used any of our builds. Put on one zero, their energies agreed within 0.13 meV per atom in nine of ten, but about one magnetic run in fifty ended in another state."}, "notes": ["A learned potential took the relaxation's first steps, and DFT finished it. No distortion of lower symmetry was looked for, except any that an order of spins or orbitals brings, so the crystal may be unstable against one.", "The hull is built from a list of measured and predicted phases of these elements, in the same method. Most of those were relaxed by a learned potential and then loosely by DFT, which in a few left the potential's cell as it was.", "A label such as P1 counts that element's sites, in the structure's order.", "The formation energy is relative to hcp Cd, diamond Ge and black P (measured enthalpies usually start from red P or else from white P, which lies higher).", "Our list of phases has no other structure of this formula, so none was compared."], "values": {"formation_energy_eV_per_atom": -0.154, "energy_above_hull_meV_per_atom": 31, "cohesive_energy_eV_per_atom": 2.95, "band_gap_eV": 0.86, "gap_is_direct": false, "least_direct_gap_eV": 1.25, "density_g_per_cm3": 4.56, "volume_Å3_per_atom": 21.92, "magnetic_order": "none", "dimensions_of_bonding": 3, "is_polar": false, "nearest_neighbours_Å": {"P–P": 2.21, "Ge–P": 2.31, "Cd–P": 2.6}, "neighbours": {"Cd": "4 P (2 at 2.60, 1 at 2.62 and 1 at 2.67 Å) and 1 Cd at 3.26 Å [CdP₄, with angles of 96 to 139°]", "Ge": "4 P (1 at 2.31, 2 at 2.35 and 1 at 2.37 Å) [GeP₄ tetrahedron, angles 102 to 118°]", "P1": "2 P at 2.21 Å and 1 Ge at 2.37 Å", "P2": "1 Ge at 2.31 Å and 4 Cd (2 at 2.60 and 2 at 2.67 Å)", "P3": "1 P at 2.21 Å, 1 Ge at 2.35 Å and 2 Cd at 2.60 and 2.62 Å"}, "shortest_distances_of_other_pairs_Å": {"Cd–Ge": 3.85}, "lowest_mixture_of_other_formulas": [{"formula": "CdGeP2", "space_group": "I-42d", "share_of_atoms": 0.571, "formation_energy_eV_per_atom": -0.171, "structure_is_from": "the Materials Project"}, {"formula": "CdP2", "space_group": "P4_12_12", "share_of_atoms": 0.429, "formation_energy_eV_per_atom": -0.203, "structure_is_from": "the Materials Project"}], "energy_above_that_mixture_meV_per_atom": 31}, "structure": {"cell": {"a": 7.056, "b": 7.043, "c": 12.35}, "sites": [["Cd", "8d", 0.0914, 0.0185, 0.1331], ["Ge", "4c", 0.418, 0.25, 0.9206], ["P", "4c", 0.0959, 0.25, 0.4168], ["P", "4c", 0.0992, 0.25, 0.9621], ["P", "8d", 0.0433, 0.5151, 0.6708]], "relaxed_in": "r²SCAN", "before_relaxation": {"source": "a guess, made by putting other elements into another crystal's structure, and relaxing or resizing it with learned potentials", "space_group": "Pnma", "cell": {"a": 7.074, "b": 7.048, "c": 12.304}, "sites": [["Cd", "8d", 0.0937, 0.0101, 0.1327], ["Ge", "4c", 0.4204, 0.25, 0.9231], ["P", "4c", 0.098, 0.25, 0.4137], ["P", "4c", 0.1023, 0.25, 0.9678], ["P", "8d", 0.0428, 0.5131, 0.6721]]}}, "notes_on_the_results": {"notes": ["Through its 4 P, Cd shares an edge with 1 Cd, and corners with 6 Cd (Cd–P–Cd 75 to 142°) and 4 Ge. Through its 4 P, Ge shares corners with 8 Cd.", "The relaxed crystal is itself among the listed phases, one built by analogy with a form of Cd₂GeAs₄.", "No moments survive from a start with parallel spins.", "The band gap is indirect, from Γ to a point near k = (0.41, 0, 0.03). The least direct gap lies at a point near k = (0, 0.03, 0.37). Here k is in the reciprocal axes of the conventional cell.", "At its size, the gap in r²SCAN is typically 20 to 40% too narrow, by our tests, and can be under half the real one."]}, "run_times": {"relaxation_and_ground_state": ["The learned potential PET-MAD, first guess at the structure, which DFT may not use (28 atoms): 10 s on 4 vCPUs (AMD EPYC).", "r²SCAN single point (28 atoms, 18 k-points, spin-polarised): 32 s on 4 vCPUs (AMD EPYC).", "r²SCAN single point (28 atoms, 64 k-points): 24 s on 16 vCPUs (Intel Xeon).", "r²SCAN relaxation (28 atoms, 36 k-points, 6 steps): 18 s on 16 vCPUs (AMD EPYC).", "r²SCAN single point with band energies, 4 runs (28 atoms, 48 k-points): from 13 s (bands at 11 k-points) to 23 s (bands at 70 k-points) on 16 vCPUs (AMD EPYC), summing to 67 s.", "Together these used 32 vCPU-minutes."]}}